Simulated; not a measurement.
{"formula": "BiAsSe3", "space_group": "R3m", "property": "band gap under pressure", "method": {"name": "r²SCAN+rVV10, from cells of slightly less and more volume with the shape and atoms relaxed, at 0 K", "program": "dft", "known_error": "In our tests of r²SCAN on nine mostly stiff crystals without moments, the gap's dE/d ln V was on average 1.0 eV from the measured one and its dE/dP 7 meV per GPa, though a soft crystal's error per GPa can be many times that."}, "notes": ["Its molecules, chains or layers are only weakly bound to one another, so the modulus, and any slope per GPa, is rough.", "The remaining notes are on the crystal's structure and ground state.", "The ground state's two gaps alone don't show whether spin–orbit coupling has inverted the bands.", "Without spin–orbit coupling, the gap in r²SCAN+rVV10 of a compound of Pb, Bi or Po can be far wider than the real one, as it is in PbTe and Bi₂Te₃.", "With spin–orbit coupling a gap in r²SCAN+rVV10 is usually too narrow, unless the bands are inverted, so it needn't be nearer the real one than the gap without."], "caution": "Some of these results are doubtful; see the notes after them.", "structure": {"cell": {"a": 3.954, "c": 28.77}, "sites": [["Bi", "3a", 0, 0, 0], ["As", "3a", 0, 0, 0.2044], ["Se", "3a", 0, 0, 0.3912], ["Se", "3a", 0, 0, 0.5966], ["Se", "3a", 0, 0, 0.8237]], "relaxed_in": "r²SCAN+rVV10", "starting_structure": "a calculated one, made by putting other elements into a structure from the Materials Project or the Crystallography Open Database and relaxing it with the learned potential PET-OMat"}, "values": {"gap_slope_with_pressure_meV_per_GPa": -126, "gap_slope_with_log_volume_eV": 4.06, "least_direct_gap_slope_with_log_volume_eV": 4.06, "hydrostatic_bulk_modulus_GPa": 32.1}, "ground_state": {"method": "r²SCAN+rVV10", "program": "dft", "energy_above_hull_meV_per_atom": 53, "band_gap_eV": 0.58, "band_gap_with_spin_orbit_eV": 0.31, "magnetic_order": "none"}, "notes_on_the_results": {"notes": ["With 2% less and more volume (steps of 0.02 in ln V), and the shape and atoms relaxed, the pressure changes by +0.73 and −0.56 GPa, which is a bulk modulus of 32.1 GPa. Each 1% of volume changes a by 0.14% and c by 0.71%.", "The r²SCAN+rVV10 gap changes by −80 meV when squeezed and by +83 meV when stretched, so dE/d ln V is 4.06 eV and dE/dP is −126.4 meV per GPa.", "The gap stays direct, so the least direct gap has nearly the same slope.", "Spin–orbit coupling may invert the bands, and these values, which leave it out, could then be far off."]}, "run_times": {"this_property": ["r²SCAN+rVV10 relaxation in a fixed cell, 5 runs (5 atoms, 392 k-points): from 6 s (1 step) to 14 s (4 steps) on 16 vCPUs (AMD EPYC), summing to 51 s.", "r²SCAN+rVV10 single point with band energies, 3 runs (5 atoms, bands at 39 k-points): from 12 s (242 k-points) to 13 s (200 k-points) on 4 vCPUs (AMD EPYC), summing to 38 s.", "Together these used 16 vCPU-minutes."]}}